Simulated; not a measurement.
{"formula": "Ag2BeSnTe4", "space_group": "I-42m", "property": "quasiparticle band gap", "method": {"name": "G₀W₀ from HSE06 with the DFT code's correction for the incomplete basis, without phonons or spin–orbit coupling", "program": "The DFT code, with the basis correction from", "known_error": "In our tests on 27 compounds of Ag, G₀W₀ from HSE06 with the basis correction and the self-energy's diagonal alone missed 14 measured band gaps by 0.3 eV on average (by 11% in the median) and by 0.8 at worst, and was too wide in 13 and too narrow in 1. It lay from 0.01 eV above to 1.25 eV above the 13 measured optical gaps, which excitons can lower, and differed from them by 20% in the median. Spin–orbit coupling was included in 1 of those tests. So narrow a gap in HSE06 may give a larger error."}, "notes": ["Spin–orbit coupling on Sn and Te can narrow the gap by tenths of an eV or more where their p or d states form a band edge, above all a degenerate one.", "Coordinates of k are in the reciprocal axes of the conventional cell.", "The remaining notes are on the crystal's structure and ground state.", "r²SCAN+rVV10 puts Cu's and Ag's filled d levels too high, so such a compound's gap is typically 0.6 to 1.1 eV too narrow, and can close."], "caution": "Some of these results are doubtful; see the notes after them.", "structure": {"cell": {"a": 6.051, "c": 13.025}, "sites": [["Ag", "4d", 0, 0.5, 0.25], ["Be", "2a", 0, 0, 0], ["Sn", "2b", 0, 0, 0.5], ["Te", "8i", 0.226, 0.226, 0.1182]], "relaxed_in": "r²SCAN+rVV10", "starting_structure": "a calculated one, made by putting other elements into a structure from the Materials Project or the Crystallography Open Database and relaxing it with the learned potential PET-OMat"}, "values": {"band_gap_eV": 0.56, "gap_type": "direct, or nearly so", "valence_top_at": "Γ", "conduction_bottom_at": "Γ", "least_direct_gap_eV": 0.56, "numerical_error_eV": 0.25, "quasiparticle_weight_at_valence_top": 0.71, "quasiparticle_weight_at_conduction_bottom": 0.72, "gap_between_the_same_states_in_HSE06_eV": 0.31, "gap_between_the_same_states_with_bare_exchange_eV": 5.0, "band_gap_with_spin_orbit_eV": null}, "ground_state": {"method": "r²SCAN+rVV10", "program": "dft", "energy_above_hull_meV_per_atom": 59, "band_gap_eV": 0.0, "band_gap_with_spin_orbit_eV": 0.0, "magnetic_order": "none"}, "notes_on_the_results": {"notes": ["Other k-points, in another valley or along a flat band, lie so near an edge in energy that whether the gap is direct is too close to tell. Taken at face value, the conduction band is about as high at the zone-boundary point k = (0.5, 0.5, 0) as at Γ.", "On 64 k-points, with the screening and the empty bands cut off at 100 eV, G₀W₀'s gap is an unconverged 0.40 eV between the final edge states. Extrapolating the mesh, from 32 and 64 points, changes that by +0.04 eV. The DFT code's own correction for the incomplete basis, taken from two further runs on that finer mesh, one without it and one with it and with the program's own choice of bands and screening cutoff, changes it by +0.12 eV. The numerical error is about ±0.25 eV, mostly from the basis. The basis's share of that error isn't measured for this crystal, but is taken as 40% of the correction, and at least 0.25 eV.", "The compact d levels of Ag converge very slowly with the basis in GW, so where they form a band edge, the gap rests on the DFT code's correction for that basis, and may be off by a few tenths of an eV.", "The gap with spin–orbit coupling isn't given. The coupling's effect is taken from r²SCAN's band edges, and without a hybrid the crystal has hardly any gap.", "As is usual, this G₀W₀ takes only the self-energy's diagonal, and linearises the quasiparticle equation. The weights Z are from the runs without the basis correction.", "The DFT code gives the quasiparticle levels and their correction for the basis, and our own scripts extrapolate them in k-points and interpolate them onto a denser mesh of k-points."]}, "run_times": {"this_property": ["G₀W₀@HSE06 quasiparticle energies with their ground state, 2 runs (8 atoms, 600 bands, 100 eV screening cutoff): 32 s (32 k-points) and 74 s (4×4×4 k-mesh) on 16 vCPUs (AMD EPYC).", "r²SCAN+rVV10 single point with band energies (8 atoms, 200 k-points, bands at 5 k-points): 16 s on 4 vCPUs (AMD EPYC).", "G₀W₀@HSE06 quasiparticle energies without the basis correction, with their ground state (8 atoms, 4×4×4 k-mesh, 600 bands, 100 eV screening cutoff): 3.1 min on 4 vCPUs (Intel Xeon).", "G₀W₀@HSE06 quasiparticle energies with the basis correction, with their ground state (8 atoms, 4×4×4 k-mesh, 363 bands, 100 eV screening cutoff): 2.9 min on 4 vCPUs (Intel Xeon).", "r²SCAN single point, 2 runs (8 atoms): 9 s (36 k-points) and 18 s (392 k-points) on 4 vCPUs (AMD EPYC).", "r²SCAN single point with band energies, 2 runs (8 atoms, 200 k-points): 16 s (bands at 11 k-points) and 27 s (bands at 99 k-points) on 4 vCPUs (AMD EPYC).", "r²SCAN single point with band energies (8 atoms, 200 k-points, bands at 278 k-points): 23 s on 16 vCPUs (AMD EPYC).", "Together these used 64 vCPU-minutes."]}}